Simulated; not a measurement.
{"material": "amorphous SiO₂/largely crystalline HfO₂ with an oxide layer of 75% Ba and 25% Tb", "family": "dipole layers between amorphous silica and largely crystalline hafnia", "design": {"dopant": "Tb", "codopant": "Ba", "share": 75}, "added_cations_1e14_per_cm2": {"Ba": 5.44, "Tb": 1.81}, "method": "Learned potentials made this structure. NEP89 quenched the two films, and PET-MAD relaxed them, and then, with every mass set to 25 u, melted the middle of the stack at 5000 K, held it at 3200 K for 4.5 ps, cooled it to 1400 K in 9 ps and then to 100 K, and relaxed it. r²SCAN in our DFT code at 500 eV (PAW, Γ point, dipole correction) then relaxed it for up to 12 steps, towards 0.12 eV/Å. Atoms tagged 0 stayed where the potentials put them, and those tagged 2 moved as one body. The undoped stacks' and crystalline oxides' values were calculated beforehand in our DFT code, with the same PAW files. A threshold shift is the vacuum step of a blank, which is the same stack with a layer of HfO₂, less this stack's. The learned potential is poor for open 4f shells, so it melted Y in place of Tb, and only the DFT relaxation tells the two apart. There Tb is trivalent, with its 4f electrons held in the core, so their levels are left out of the gap.", "check_against_measurements": "This method missed its check: for six elements, differences between mean shifts were 0.32 V off, where 0.25 was allowed and predicting no change gives 0.44. That supports a large change's direction, and not its size. The other quantities are unchecked. No measured shift was compared for Ba. No measured shift was compared for Tb.", "limits": "There is no silicon channel, gate metal or fixed charge, and the layer was put at the interface by hand. The potentials have no explicit long-range electrostatics. PET-MAD's energies favour large dipoles more than r²SCAN's do, so it probably exaggerates differences between layers. The slab's free faces can set its gap. The melt's height is fixed by an assumed volume for each oxide, which the added thickness mostly repeats.", "note": "This is one small glass. Its step scatters from glass to glass by 0.6 to 1.2 V, depending on the layer, so only the mean of many is a prediction. A state's shares are as our DFT code divides it among the atoms, and another division would give other shares.", "caution": "Some of these results are doubtful; see the notes after them.", "zero_of_the_shifts": "The blank only adds HfO₂ to HfO₂, which should shift nothing, yet its vacuum step lies 0.26 ± 0.05 V from that of the stack with no layer, for an unknown cause. So the zero of these shifts is unsure by about that much, and those from the blank were mostly more negative than the measured ones.", "threshold_shift_of_all_cells_V": {"mean": -1.059, "standard_error": 0.084, "cells": 127, "mean_from_the_stack_with_no_layer": -0.798}, "r2SCAN": {"vacuum_step_hafnia_less_silica_eV": -0.754, "slab_gap_eV": 4.206, "highest_filled_state_shares": {"Si": 0.0, "O": 0.95, "Hf": 0.04, "Ba": 0.01, "Tb": 0.0}, "lowest_empty_state_shares": {"Si": 0.01, "O": 0.4, "Hf": 0.38, "Ba": 0.21, "Tb": 0.01}, "threshold_shift_V": -1.267, "largest_force_left_eV_per_angstrom": 0.12, "dopants": {"Ba": {"effective_coordination_number": 5.49, "oxygen_bond_angstrom": 2.719, "share_of_its_oxygens_on_Si": 0.62, "share_of_its_oxygens_on_Hf": 0.38}, "Tb": {"effective_coordination_number": 4.7, "oxygen_bond_angstrom": 2.257, "share_of_its_oxygens_on_Si": 0.67, "share_of_its_oxygens_on_Hf": 0.22}}, "Si_O_Si_bridges": 42, "oxygens_on_one_Si": 12, "O_O_bonds": 0}, "structure_from_the_learned_potentials": {"cell_angstrom": [10.5, 10.5, 30.0], "elements": "Si O Si O Si O Si Si O O O Si O Si O O O Si O O O O Si O Si O O O O Si O O O O O O Si Si Si Si Si O O O O O Si O O O O O O O O O Si O O O Si Si O O O Si O Si O O Si Si O O Hf Hf O O Hf O Hf O O O O Hf Hf O Hf O Hf O O Hf O O O O O Hf O Hf O O O O Hf O O O O Hf O O Hf O O Hf Hf O O Hf O Hf Hf O Hf O O O Hf O O O Hf O O O O O O Hf Hf O O O Ba O O O Tb Ba O Ba Ba Ba Ba O O Tb O", "tags": "01010000111111011111110110011001001011101000011110000010000101001101001012122112212112211222111221112121111122121111221112221212122122122212122211111111111111111", "positions_angstrom": [[3.743, 9.258, 7.496], [1.58, 5.056, 12.445], [0.996, 9.025, 6.654], [3.756, 1.616, 11.002], [5.669, 6.847, 7.662], [3.729, 0.395, 7.709], [1.188, 6.043, 6.335], [9.689, 3.949, 6.103], [6.319, 4.973, 13.659], [8.332, 9.285, 15.37], [7.78, 3.194, 12.665], [8.699, 1.349, 9.552], [1.662, 8.09, 10.941], [1.635, 4.178, 11.088], [6.398, 7.084, 9.087], [5.954, 6.666, 15.532], [2.858, 9.329, 14.326], [7.156, 3.65, 14.099], [0.438, 4.688, 10.099], [8.898, 0.09, 10.542], [6.103, 2.529, 14.705], [1.82, 0.081, 10.171], [3.985, 4.706, 6.456], [6.721, 10.013, 12.004], [2.181, 1.223, 11.269], [5.349, 4.508, 5.53], [6.988, 3.467, 7.364], [8.485, 2.816, 10.272], [2.074, 0.694, 12.772], [10.188, 5.199, 8.769], [9.614, 4.097, 7.73], [1.283, 2.57, 11.226], [8.946, 6.193, 9.053], [3.477, 3.138, 6.694], [7.869, 7.156, 13.865], [4.702, 2.614, 8.776], [4.74, 2.347, 15.649], [6.317, 6.568, 13.942], [4.365, 2.973, 10.313], [4.295, 1.884, 7.392], [7.386, 3.657, 11.161], [2.595, 9.152, 6.346], [4.532, 5.652, 7.706], [8.241, 4.316, 5.398], [0.747, 9.041, 8.265], [3.195, 4.12, 10.475], [8.94, 8.424, 14.153], [7.99, 8.006, 10.796], [9.171, 9.246, 12.763], [8.18, 1.117, 6.36], [0.695, 7.567, 5.987], [9.844, 1.242, 8.369], [0.072, 10.287, 6.166], [0.232, 5.026, 5.517], [10.39, 7.714, 14.451], [2.716, 5.594, 5.931], [6.854, 4.629, 6.212], [5.634, 1.477, 6.579], [7.288, 1.22, 8.77], [5.805, 3.334, 10.938], [9.772, 1.103, 6.718], [8.146, 9.509, 11.535], [5.046, 8.304, 7.159], [3.22, 8.6, 8.889], [7.475, 5.289, 10.905], [7.723, 6.629, 10.0], [6.85, 6.189, 6.722], [1.725, 9.015, 9.631], [0.929, 5.877, 7.946], [10.278, 2.436, 5.919], [2.463, 0.424, 14.329], [7.044, 1.832, 7.274], [6.478, 6.435, 18.805], [3.011, 3.027, 22.589], [5.318, 1.331, 19.095], [1.763, 6.519, 24.176], [5.866, 4.773, 24.6], [9.289, 6.709, 18.951], [2.78, 10.034, 20.486], [0.616, 4.77, 24.602], [1.763, 3.021, 24.176], [4.151, 1.279, 20.917], [8.261, 3.02, 22.59], [6.843, 1.278, 20.544], [9.396, 4.69, 20.7], [9.674, 8.269, 23.072], [7.013, 3.022, 24.176], [6.858, 8.291, 20.535], [2.711, 3.016, 20.485], [0.618, 8.27, 24.596], [4.425, 8.273, 23.071], [5.54, 10.023, 22.786], [4.166, 4.798, 20.991], [5.396, 4.699, 19.388], [6.573, 10.047, 18.678], [0.618, 1.272, 24.599], [8.26, 6.524, 22.589], [9.387, 1.274, 20.97], [1.315, 9.978, 18.926], [5.316, 8.415, 18.941], [3.059, 4.775, 24.548], [7.907, 6.538, 20.434], [0.289, 6.518, 22.786], [5.264, 7.424, 13.107], [4.151, 8.194, 20.683], [1.306, 6.713, 18.88], [7.9, 10.027, 20.41], [9.34, 8.292, 21.003], [0.291, 3.022, 22.786], [3.009, 10.021, 22.588], [1.624, 8.281, 20.85], [9.676, 4.769, 23.073], [3.898, 5.998, 18.729], [6.623, 3.125, 18.799], [0.161, 1.232, 19.413], [1.624, 1.235, 20.812], [8.31, 1.275, 24.547], [1.762, 10.02, 24.173], [0.129, 8.305, 19.513], [1.252, 2.944, 18.979], [4.005, 3.75, 15.959], [9.676, 1.272, 23.072], [5.867, 1.271, 24.601], [7.011, 6.522, 24.175], [8.028, 3.01, 20.385], [3.06, 8.272, 24.546], [2.774, 6.503, 20.402], [3.059, 1.273, 24.541], [4.063, 10.169, 18.96], [8.307, 4.773, 24.544], [4.425, 4.773, 23.072], [1.672, 4.814, 20.602], [8.31, 8.272, 24.548], [8.259, 10.023, 22.59], [0.237, 4.835, 19.04], [5.539, 3.022, 22.787], [3.01, 6.522, 22.589], [5.868, 8.274, 24.599], [6.878, 4.768, 20.775], [0.287, 10.02, 22.786], [5.311, 1.464, 16.914], [4.427, 1.272, 23.07], [7.013, 10.022, 24.177], [5.539, 6.524, 22.785], [4.096, 3.044, 19.032], [3.83, 1.302, 14.726], [8.401, 6.111, 16.525], [4.424, 8.174, 17.174], [2.425, 6.457, 15.108], [0.046, 4.799, 17.112], [1.662, 7.196, 13.2], [1.593, 8.77, 16.433], [9.349, 10.02, 18.971], [1.241, 3.771, 15.18], [5.551, 9.437, 15.142], [8.082, 1.501, 16.651], [4.821, 8.852, 11.123], [1.318, 0.815, 15.372], [9.228, 2.598, 18.774], [4.047, 6.067, 16.413], [8.298, 3.795, 15.213]]}, "structure_after_r2SCAN": {"cell_angstrom": [10.5, 10.5, 30.0], "elements": "Si O Si O Si O Si Si O O O Si O Si O O O Si O O O O Si O Si O O O O Si O O O O O O Si Si Si Si Si O O O O O Si O O O O O O O O O Si O O O Si Si O O O Si O Si O O Si Si O O Hf Hf O O Hf O Hf O O O O Hf Hf O Hf O Hf O O Hf O O O O O Hf O Hf O O O O Hf O O O O Hf O O Hf O O Hf Hf O O Hf O Hf Hf O Hf O O O Hf O O O Hf O O O O O O Hf Hf O O O Ba O O O Tb Ba O Ba Ba Ba Ba O O Tb O", "tags": "01010000111111011111110110011001001011101000011110000010000101001101001012122112212112211222111221112121111122121111221112221212122122122212122211111111111111111", "positions_angstrom": [[3.743, 9.258, 7.496], [1.597, 4.875, 12.422], [0.996, 9.025, 6.654], [3.752, 1.604, 11.013], [5.669, 6.847, 7.662], [3.729, 0.395, 7.709], [1.188, 6.043, 6.335], [9.689, 3.949, 6.103], [6.3, 4.777, 13.533], [8.378, 9.013, 15.183], [7.865, 3.11, 12.518], [8.702, 1.384, 9.541], [1.639, 7.982, 10.866], [1.631, 4.105, 11.015], [6.398, 7.084, 9.087], [6.177, 6.578, 15.262], [2.952, 9.084, 13.831], [7.158, 3.453, 13.938], [0.434, 4.703, 10.094], [8.874, 0.174, 10.589], [6.16, 2.237, 14.418], [1.858, 0.006, 10.15], [3.985, 4.706, 6.456], [6.816, 9.924, 12.164], [2.163, 1.19, 11.198], [5.349, 4.508, 5.53], [6.988, 3.467, 7.364], [8.498, 2.9, 10.135], [1.921, 0.735, 12.712], [10.188, 5.199, 8.769], [9.614, 4.097, 7.73], [1.254, 2.507, 11.021], [8.946, 6.193, 9.053], [3.477, 3.138, 6.694], [8.047, 6.934, 13.529], [4.702, 2.614, 8.776], [4.82, 1.998, 15.366], [6.477, 6.4, 13.67], [4.369, 2.96, 10.31], [4.295, 1.884, 7.392], [7.403, 3.682, 11.075], [2.595, 9.152, 6.346], [4.532, 5.652, 7.706], [8.241, 4.316, 5.398], [0.747, 9.041, 8.265], [3.194, 4.097, 10.429], [9.061, 8.219, 13.969], [8.03, 8.065, 10.703], [9.342, 9.141, 12.651], [8.18, 1.117, 6.36], [0.695, 7.567, 5.987], [9.844, 1.242, 8.369], [0.072, 10.287, 6.166], [0.232, 5.026, 5.517], [10.491, 7.504, 14.331], [2.716, 5.594, 5.931], [6.854, 4.629, 6.212], [5.634, 1.477, 6.579], [7.288, 1.22, 8.77], [5.817, 3.333, 10.907], [9.772, 1.103, 6.718], [8.21, 9.499, 11.539], [5.046, 8.304, 7.159], [3.22, 8.6, 8.889], [7.468, 5.32, 10.895], [7.725, 6.66, 9.987], [6.85, 6.189, 6.722], [1.728, 8.955, 9.608], [0.929, 5.877, 7.946], [10.278, 2.436, 5.919], [2.52, 0.143, 14.104], [7.044, 1.832, 7.274], [6.422, 5.971, 18.455], [2.893, 2.548, 22.246], [5.268, 0.852, 18.77], [1.644, 6.04, 23.832], [5.748, 4.295, 24.256], [9.241, 6.177, 18.662], [2.702, 9.56, 20.157], [0.498, 4.291, 24.258], [1.645, 2.543, 23.832], [4.06, 0.804, 20.569], [8.142, 2.542, 22.246], [6.762, 0.813, 20.211], [9.291, 4.239, 20.442], [9.556, 7.791, 22.728], [6.894, 2.543, 23.832], [6.77, 7.818, 20.208], [2.659, 2.538, 20.131], [0.5, 7.791, 24.252], [4.307, 7.795, 22.728], [5.422, 9.544, 22.442], [4.06, 4.32, 20.626], [5.324, 4.232, 19.04], [6.506, 9.572, 18.363], [0.5, 0.793, 24.255], [8.142, 6.046, 22.245], [9.285, 0.805, 20.622], [1.244, 9.508, 18.628], [5.268, 7.939, 18.664], [2.941, 4.296, 24.204], [7.825, 6.055, 20.103], [0.17, 6.039, 22.442], [5.433, 7.232, 12.807], [4.05, 7.738, 20.364], [1.239, 6.269, 18.536], [7.83, 9.558, 20.069], [9.232, 7.818, 20.654], [0.172, 2.543, 22.442], [2.891, 9.542, 22.244], [1.525, 7.806, 20.535], [9.557, 4.291, 22.729], [3.874, 5.613, 18.39], [6.588, 2.658, 18.472], [0.114, 0.766, 19.11], [1.534, 0.763, 20.502], [8.192, 0.796, 24.204], [1.643, 9.541, 23.829], [0.057, 7.82, 19.194], [1.254, 2.422, 18.613], [4.126, 3.402, 15.726], [9.557, 0.794, 22.728], [5.749, 0.793, 24.257], [6.893, 6.044, 23.831], [7.938, 2.567, 20.085], [2.942, 7.793, 24.202], [2.675, 6.032, 20.04], [2.941, 0.795, 24.197], [3.981, 9.7, 18.616], [8.188, 4.294, 24.2], [4.307, 4.294, 22.729], [1.578, 4.328, 20.216], [8.192, 7.794, 24.204], [8.141, 9.545, 22.247], [0.133, 4.271, 18.719], [5.421, 2.544, 22.444], [2.892, 6.044, 22.245], [5.75, 7.796, 24.255], [6.764, 4.302, 20.448], [0.168, 9.542, 22.442], [5.368, 1.047, 16.581], [4.309, 0.793, 22.726], [6.895, 9.543, 23.833], [5.421, 6.045, 22.441], [4.055, 2.566, 18.686], [3.909, 1.013, 14.401], [8.619, 5.913, 16.181], [4.452, 7.808, 16.844], [2.606, 6.191, 14.892], [0.09, 4.342, 16.784], [1.747, 7.053, 13.054], [1.949, 8.456, 16.306], [9.282, 9.572, 18.642], [1.476, 3.484, 14.93], [5.723, 9.206, 14.96], [8.145, 1.282, 16.368], [4.776, 8.975, 11.212], [1.509, 0.379, 15.311], [9.257, 2.313, 18.525], [4.294, 5.725, 16.079], [8.237, 3.586, 15.1]]}, "notes_on_the_results": {"known_limit": "Where our DFT code holds a lanthanide's 4f shell in the core, it uses pslibrary's PAW files with an added f projector. That projector was set by agreement with VASP, so a repeat in VASP isn't wholly independent. "}, "run_times": ["melt and quench of 2 cells with the learned potential PET-MAD, 64 runs (161 atoms): 2,252 to 5,806 s each on 4 vCPUs (AMD EPYC, Intel Xeon).", "r²SCAN relaxation in our DFT code, 127 runs (161 atoms): 147 to 1,047 s each on 16 vCPUs (AMD EPYC, Intel Xeon).", "HSE06 single point in our DFT code, 4 runs (161 atoms): 501 to 868 s each on 16 vCPUs (AMD EPYC, Intel Xeon)."]}